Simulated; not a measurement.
{"formula": "KSc2F7", "space_group": "Cmmm", "property": "point defect", "of": {"defect": "Sc on K's site"}, "method": {"name": "r²SCAN supercell at one k-point, searched from several starting structures in PBEsol, corrected for its size, and set against HSE06's band edges", "program": "VASP 6.6.1, with our DFT code for the band edges and the permittivity, and pydefect 0.10.1 for the correction"}, "notes": ["Charges from +2 to −2 were calculated, in a supercell of 60 atoms whose images lie 10.2 Å apart. There, at one mean-value k-point, away from Γ, VASP relaxed 23 defect structures with PBEsol, and then, with r²SCAN, the best at each charge that the defect held. A relaxation stops, often at its first step in the second functional, once it is predicted to gain under 4 meV more in the first or 8 meV in the second, and that gain is counted. One that runs out of steps may have up to 50 meV left. The size correction (after Kumagai and Oba) uses a static permittivity of 7.5 to 11.6 by axis.", "Only the nearest neighbours are listed, so longer bonds may be left out.", "The remaining notes are on the crystal's structure and ground state.", "The gap of a halide in r²SCAN is typically 25 to 35% too narrow, by our tests."], "caution": "Some of these results are doubtful; see the notes after them.", "values": {"stable_charges": null, "transition_levels": null, "formation_energy_with_fermi_level_at_valence_band_top_eV": null, "formation_energy_with_fermi_level_in_mid_gap_eV": null}, "structure": {"cell": {"a": 6.525, "b": 10.59, "c": 4.043}, "sites": [["K", "2a", 0, 0, 0], ["Sc", "4j", 0, 0.3068, 0.5], ["F", "2c", 0.5, 0, 0.5], ["F", "4i", 0, 0.2968, 0], ["F", "8q", 0.1893, 0.1444, 0.5]], "relaxed_in": "r²SCAN", "starting_structure": "a calculated one from the Materials Project"}, "ground_state": {"method": "r²SCAN", "program": "our DFT code", "energy_above_hull_meV_per_atom": 0, "magnetic_order": "none"}, "notes_on_the_results": {"notes": ["The band edges are HSE06's, by our DFT code, 8.3 eV apart. Aligned by the mean electrostatic potential, HSE06's valence-band top lies 1.03 eV below r²SCAN's, and its conduction-band bottom 0.73 eV above r²SCAN's, whose gap is 6.58 eV with the supercell's settings. Unless it is said below, a deep level stays put while those edges move, so its depth changes by that edge's shift.", "The defect's levels aren't settled, since at a charge of −2 the whole cell rearranged. Started from the same rearrangement, the perfect supercell gains nothing that matters in PBEsol, so the rearrangement is the defect's own, and reaches too far for this cell.", "The study goes on without counting those runs of the defect, so none of the numbers below is settled. That leaves no calculated state at a charge of −2, though one there may be stable. It may lie far lower, so any formation energy below may be far too high, and any charge beyond those that were calculated is a guess. As the Fermi level rises through the gap, the defect's charge goes from +2 to +1, then 0, then −1. (+2/+1) lies 6.61 eV above the valence-band top and 1.73 eV below the conduction-band bottom. (+1/0) lies 7.26 eV above the valence-band top and 1.08 eV below the conduction-band bottom. (0/−1) lies 7.60 eV above the valence-band top and 0.74 eV below the conduction-band bottom.", "At a charge of +2, it has 6 F at 2.00 to 2.13 Å, where K had 10 F at 2.82 to 3.14 Å (of which 4 F are now 3.61 to 3.80 Å away), and lies 0.6 Å off the site, and 2 F atoms have moved 1.3 Å towards the defect's site. At a charge of +1, with one unpaired electron and 93% of the atoms' spin on one Sc, it has 4 F at 2.11 Å, where K had 10 F at 2.82 to 3.14 Å (of which 6 F are now 3.24 to 3.56 Å away), and lies 0.8 Å off the site. At a charge of 0, it has 4 F at 2.06 Å, where K had 10 F at 2.82 to 3.14 Å (of which 6 F are now 3.47 to 3.61 Å away), and lies 1.1 Å off the site, and 4 F atoms have moved 0.5 to 0.7 Å off their sites. At a charge of −1, with one unpaired electron and 63% of the atoms' spin on one Sc, it has 4 F at 2.12 Å, where K had 10 F at 2.82 to 3.14 Å (of which 6 F are now 3.63 to 3.68 Å away), and lies 1.3 Å off the site.", "Formation energy, not settled: −3.88 eV with the Fermi level in mid-gap (−12.23 eV at the valence-band top and 0.91 eV at the conduction-band bottom), under the conditions of growth that favour the defect most, with chemical potentials, counted from the elements at 0 K, of 0.00 eV for Sc and −0.90 eV for K, in equilibrium with elemental Sc and solid ScF₃ from the Materials Project. Under the conditions that favour it least, it costs 9.76 eV more. Where the energy is below zero, the defect would form until it had moved the Fermi level.", "At a charge of +1 the defect can capture a hole from the valence-band top, which frees 6.61 eV. Its luminescence isn't settled, since its levels aren't, so these numbers are only for information. The atoms then move, by 14.2 amu^½ Å in mass-weighted distance, and give 2.59 eV to phonons, so the emission peaks at 4.03 eV. Of that relaxation, 0.84 eV is the correction for the cell's size, mostly for the ions' polarisation beyond it. The motion and its forces are only those within the cell. By the forces that set off that motion, the phonons' mean energy is 35 meV, and so the Huang–Rhys factor is 73. That makes the band 0.71 eV wide at half its height in the cold, and 0.92 eV at 300 K. The two states' parabolas cross 1.6 eV up, which is the classical barrier to capture without light. Any error in HSE06's gap passes into these energies.", "At a charge of 0 and −2 at least one starting structure didn't settle, or rearranged the whole cell, and is left out. Where Sc has a partly filled d or f shell, its levels are less sure, since r²SCAN misplaces such a shell.", "These further numbers aren't settled. A state at a charge of −2 isn't counted, since the whole cell rearranged. If it is counted, then by r²SCAN's own states, at +2, +1, 0, −1 and −2, (−1/−2) lies 0.52 eV below the conduction-band bottom."], "on_the_method": {"known_error": "This sort of defect wasn't checked systematically, but donors' levels deeper than 0.1 eV were 0.4 eV from measured ones on average, and anion vacancies' 0.6 eV; formation energies were 0.5 eV off for Schottky and Frenkel pairs, nearly all in halides, and a like calculation of neutral oxygen vacancies was 0.8 eV off."}}, "run_times": {"this_property": ["Our DFT code, r²SCAN single point (10 atoms, 72 k-points): 8 s on 4 vCPUs (Intel Xeon).", "Our DFT code, HSE06 single point with band energies (10 atoms, 45 k-points, bands at 3 k-points): 15 s on 16 vCPUs (Intel Xeon).", "Our DFT code, r²SCAN single point with band energies (10 atoms, 175 k-points, bands at 4 k-points): 14 s on 4 vCPUs (Intel Xeon).", "Our DFT code, r²SCAN DFPT Γ-point phonons, permittivity and Born charges with their ground state (10 atoms, 72 k-points, further k-points of its own for the field's response): 17 s on 16 vCPUs (AMD EPYC).", "pydefect, finite-size charge corrections, 24 runs: 2 to 3 s each on 4 vCPUs, summing to 52 s.", "Its runs, timed or not, include those on the perfect crystal, and any on an element, but not those behind its hull of competing phases."]}}